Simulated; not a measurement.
{"material": "amorphous SiO₂/largely crystalline HfO₂ with an oxide layer of 75% Ca and 25% Mg", "family": "dipole layers between amorphous silica and largely crystalline hafnia", "design": {"dopant": "Ca", "codopant": "Mg", "share": 25}, "added_cations_1e14_per_cm2": {"Ca": 5.44, "Mg": 1.81}, "method": "Learned potentials made this structure. NEP89 quenched the two films, and PET-MAD relaxed them, and then, with every mass set to 25 u, melted the middle of the stack at 5000 K, held it at 3200 K for 4.5 ps, cooled it to 1400 K in 9 ps and then to 100 K, and relaxed it. r²SCAN at 500 eV (PAW, Γ point, dipole correction) then relaxed it for up to 12 steps, towards 0.12 eV/Å. Atoms tagged 0 stayed where the potentials put them, and those tagged 2 moved as one body. The undoped stacks' and crystalline oxides' values were calculated beforehand in the DFT code, with the same PAW files. A threshold shift is the vacuum step of a blank, which is the same stack with a layer of HfO₂, less this stack's.", "check_against_measurements": "This method missed its check: for six elements, differences between mean shifts were 0.32 V off, where 0.25 was allowed and predicting no change gives 0.44. That supports a large change's direction, and not its size. The other quantities are unchecked. No measured shift was compared for Ca.", "limits": "There is no silicon channel, gate metal or fixed charge, and the layer was put at the interface by hand. The potentials have no explicit long-range electrostatics. PET-MAD's energies favour large dipoles more than r²SCAN's do, so it probably exaggerates differences between layers. The slab's free faces can set its gap. The melt's height is fixed by an assumed volume for each oxide, which the added thickness mostly repeats.", "note": "This is one small glass. Its step scatters from glass to glass by 0.6 to 1.2 V, depending on the layer, so only the mean of many is a prediction. A state's shares are as the DFT code divides it among the atoms, and another division would give other shares.", "zero_of_the_shifts": "The blank only adds HfO₂ to HfO₂, which should shift nothing, yet its vacuum step lies 0.26 ± 0.05 V from that of the stack with no layer, for an unknown cause. So the zero of these shifts is unsure by about that much, and those from the blank were mostly more negative than the measured ones.", "threshold_shift_of_all_cells_V": {"mean": -0.756, "standard_error": 0.079, "cells": 127, "mean_from_the_stack_with_no_layer": -0.495}, "r2SCAN": {"vacuum_step_hafnia_less_silica_eV": -0.482, "slab_gap_eV": 4.227, "highest_filled_state_shares": {"Si": 0.01, "O": 0.95, "Hf": 0.03, "Ca": 0.02, "Mg": 0.0}, "lowest_empty_state_shares": {"Si": 0.07, "O": 0.54, "Hf": 0.05, "Ca": 0.32, "Mg": 0.02}, "threshold_shift_V": -1.134, "largest_force_left_eV_per_angstrom": 0.287, "dopants": {"Ca": {"effective_coordination_number": 4.52, "oxygen_bond_angstrom": 2.334, "share_of_its_oxygens_on_Si": 0.48, "share_of_its_oxygens_on_Hf": 0.62}, "Mg": {"effective_coordination_number": 4.98, "oxygen_bond_angstrom": 2.059, "share_of_its_oxygens_on_Si": 0.27, "share_of_its_oxygens_on_Hf": 0.91}}, "Si_O_Si_bridges": 42, "oxygens_on_one_Si": 12, "O_O_bonds": 0}, "structure_from_the_learned_potentials": {"cell_angstrom": [10.5, 10.5, 28.0], "elements": "Si O Si O O O O O O Si O O O O Si Si O Si O Si O O O O Si O Si Si O O Si O O Si Si Si O O O Si O Si O O O Si Si Si Si O O O O O O O O O O O Si Si O O Si O O Si O O O O Hf O O O O O O O O O O O Hf Hf Hf O Hf O O O O O Hf Hf O O Hf O Hf O O O Hf O O O O Hf Hf O O Hf O O O O Hf Hf O O Hf Hf O O Hf O O Hf O O O Hf Hf O O O Hf O Hf O Hf O O Ca O Ca O Ca Ca Ca Mg Ca Mg O O O O O", "tags": "1110101011001010111000011000011000001001101011011110011011100010000111001111212221121112122211122121222212112221222121112112111221111221122122221111111111111111", "positions_angstrom": [[6.526, 8.279, 15.163], [3.288, 8.919, 12.525], [3.987, 9.742, 11.358], [9.895, 1.526, 5.941], [4.451, 3.009, 10.055], [2.95, 8.216, 5.219], [7.54, 9.516, 14.688], [3.954, 6.67, 8.643], [10.335, 1.05, 10.043], [9.851, 1.382, 11.575], [7.539, 0.433, 5.172], [5.524, 9.154, 5.144], [0.794, 7.029, 11.763], [8.316, 4.594, 7.584], [6.708, 9.014, 10.512], [4.426, 3.384, 8.467], [3.234, 2.999, 12.496], [7.214, 4.578, 8.757], [0.661, 1.116, 12.522], [0.412, 2.685, 6.484], [1.203, 8.597, 7.13], [1.874, 0.763, 8.108], [1.94, 2.366, 6.067], [7.034, 5.938, 9.629], [6.81, 6.27, 11.225], [10.326, 4.081, 5.919], [7.068, 9.426, 5.614], [8.041, 10.284, 8.213], [0.317, 2.795, 8.113], [5.927, 8.235, 9.353], [0.455, 1.14, 14.144], [9.375, 7.399, 7.164], [2.1, 6.208, 6.713], [9.219, 7.242, 5.547], [4.06, 9.236, 5.873], [2.875, 1.327, 6.918], [9.444, 1.746, 14.45], [3.12, 4.274, 8.138], [8.546, 5.795, 5.222], [8.782, 4.244, 10.997], [5.639, 9.759, 11.473], [1.636, 7.568, 5.94], [7.824, 5.181, 11.992], [5.764, 4.244, 8.113], [7.82, 3.554, 9.872], [3.3, 2.357, 11.037], [8.265, 1.59, 6.049], [4.429, 8.187, 8.821], [0.344, 6.574, 10.307], [1.931, 2.53, 10.179], [7.515, 7.852, 11.366], [0.289, 7.352, 5.014], [3.415, 0.221, 5.874], [9.824, 5.295, 10.322], [3.55, 8.837, 10.032], [9.588, 9.929, 7.878], [9.457, 2.981, 11.743], [3.555, 0.758, 11.17], [8.689, 0.396, 12.111], [7.849, 1.303, 7.628], [10.303, 8.498, 7.927], [2.657, 5.803, 8.188], [1.68, 6.029, 9.475], [7.112, 9.356, 7.246], [8.732, 4.411, 6.04], [4.313, 8.902, 7.424], [8.168, 8.371, 5.012], [0.995, 1.737, 9.129], [7.198, 6.97, 14.451], [10.365, 7.89, 9.437], [4.19, 2.051, 7.564], [7.878, 3.098, 5.548], [2.665, 7.394, 18.846], [7.668, 10.067, 9.756], [4.124, 4.102, 15.604], [9.858, 0.803, 17.143], [0.818, 4.331, 22.986], [6.048, 5.475, 17.28], [4.319, 4.331, 22.987], [0.819, 9.58, 22.987], [9.571, 1.922, 20.977], [2.592, 6.17, 17.324], [0.836, 1.137, 19.371], [7.819, 9.579, 22.986], [7.903, 4.684, 17.73], [3.81, 2.517, 14.394], [6.194, 7.249, 18.668], [4.32, 9.58, 22.987], [4.003, 4.707, 17.526], [6.07, 9.897, 21.167], [6.068, 1.924, 20.978], [9.57, 9.897, 21.166], [6.677, 8.06, 16.788], [0.7, 10.122, 14.679], [9.494, 1.824, 18.83], [2.568, 8.429, 22.558], [4.316, 7.14, 22.925], [2.244, 3.632, 17.979], [9.57, 3.18, 22.56], [1.053, 8.708, 18.665], [4.32, 5.765, 21.457], [7.821, 4.33, 22.988], [7.822, 7.138, 22.927], [4.321, 1.89, 22.934], [9.755, 7.565, 18.813], [2.569, 4.649, 21.169], [5.923, 0.511, 17.163], [8.239, 4.231, 15.701], [9.57, 4.644, 21.164], [6.07, 3.18, 22.56], [9.57, 8.429, 22.558], [2.585, 0.561, 17.388], [0.819, 7.138, 22.931], [4.321, 0.518, 21.461], [2.564, 7.175, 20.973], [9.949, 3.507, 17.756], [0.82, 1.889, 22.933], [1.36, 2.267, 14.901], [6.035, 1.619, 18.84], [10.096, 3.27, 15.744], [2.571, 1.927, 20.979], [7.59, 2.956, 18.58], [4.231, 9.904, 16.788], [2.569, 3.182, 22.562], [0.855, 6.159, 19.352], [4.395, 8.47, 18.313], [2.703, 1.91, 18.854], [6.071, 4.647, 21.169], [6.07, 7.173, 20.975], [0.882, 9.809, 16.859], [7.614, 5.834, 19.368], [4.338, 6.023, 19.292], [7.911, 8.355, 18.974], [7.821, 0.515, 21.46], [0.819, 5.767, 21.457], [4.304, 0.652, 19.399], [7.88, 0.614, 19.306], [7.819, 1.888, 22.929], [0.821, 0.517, 21.46], [9.83, 8.494, 16.8], [7.822, 5.764, 21.458], [9.573, 7.172, 20.975], [6.069, 8.43, 22.557], [2.57, 9.901, 21.17], [2.506, 8.85, 16.161], [3.122, 6.814, 11.577], [9.431, 6.046, 17.559], [8.999, 8.886, 12.956], [4.959, 8.739, 15.073], [7.985, 9.865, 17.197], [7.283, 1.143, 13.832], [9.397, 6.578, 15.463], [3.021, 9.393, 14.346], [6.247, 4.828, 14.597], [0.883, 5.071, 17.646], [5.71, 2.682, 13.933], [4.639, 3.025, 18.485], [0.434, 4.96, 15.563], [3.817, 0.622, 14.965], [5.327, 6.273, 11.769]]}, "structure_after_r2SCAN": {"cell_angstrom": [10.5, 10.5, 28.0], "elements": "Si O Si O O O O O O Si O O O O Si Si O Si O Si O O O O Si O Si Si O O Si O O Si Si Si O O O Si O Si O O O Si Si Si Si O O O O O O O O O O O Si Si O O Si O O Si O O O O Hf O O O O O O O O O O O Hf Hf Hf O Hf O O O O O Hf Hf O O Hf O Hf O O O Hf O O O O Hf Hf O O Hf O O O O Hf Hf O O Hf Hf O O Hf O O Hf O O O Hf Hf O O O Hf O Hf O Hf O O Ca O Ca O Ca Ca Ca Mg Ca Mg O O O O O", "tags": "1110101011001010111000011000011000001001101011011110011011100010000111001111212221121112122211122121222212112221222121112112111221111221122122221111111111111111", "positions_angstrom": [[7.333, 8.503, 14.996], [3.474, 8.929, 12.673], [4.039, 9.722, 11.405], [9.895, 1.526, 5.941], [4.587, 2.92, 9.998], [2.95, 8.216, 5.219], [8.382, 9.703, 14.568], [3.954, 6.67, 8.643], [10.459, 1.093, 10.085], [10.096, 1.465, 11.641], [7.539, 0.433, 5.172], [5.524, 9.154, 5.144], [0.807, 7.098, 11.767], [8.316, 4.594, 7.584], [6.701, 8.997, 10.45], [4.426, 3.384, 8.467], [3.596, 3.126, 12.381], [7.22, 4.546, 8.764], [0.987, 1.186, 12.473], [0.412, 2.685, 6.484], [1.203, 8.597, 7.13], [1.874, 0.763, 8.108], [1.94, 2.366, 6.067], [7.005, 5.905, 9.619], [6.84, 6.272, 11.201], [10.326, 4.081, 5.919], [7.068, 9.426, 5.614], [8.041, 10.284, 8.213], [0.317, 2.795, 8.113], [5.911, 8.233, 9.302], [1.116, 1.346, 14.108], [9.375, 7.399, 7.164], [2.1, 6.208, 6.713], [9.219, 7.242, 5.547], [4.06, 9.236, 5.873], [2.875, 1.327, 6.918], [10.126, 1.957, 14.476], [3.12, 4.274, 8.138], [8.546, 5.795, 5.222], [8.857, 4.256, 10.992], [5.682, 9.741, 11.436], [1.636, 7.568, 5.94], [7.869, 5.19, 11.963], [5.764, 4.244, 8.113], [7.895, 3.552, 9.876], [3.44, 2.343, 11.007], [8.265, 1.59, 6.049], [4.388, 8.189, 8.841], [0.389, 6.609, 10.302], [2.064, 2.566, 10.146], [7.546, 7.83, 11.23], [0.289, 7.352, 5.014], [3.415, 0.221, 5.874], [9.845, 5.359, 10.326], [3.55, 8.829, 10.091], [9.588, 9.929, 7.878], [9.656, 3.075, 11.758], [3.597, 0.742, 11.222], [8.937, 0.51, 12.167], [7.849, 1.303, 7.628], [10.303, 8.498, 7.927], [2.657, 5.803, 8.188], [1.658, 6.025, 9.44], [7.112, 9.356, 7.246], [8.732, 4.411, 6.04], [4.313, 8.902, 7.424], [8.168, 8.371, 5.012], [1.066, 1.78, 9.136], [7.848, 7.301, 14.019], [10.378, 7.928, 9.45], [4.19, 2.051, 7.564], [7.878, 3.098, 5.548], [3.622, 7.834, 18.374], [7.695, 10.059, 9.758], [4.857, 4.373, 15.31], [10.653, 1.086, 16.947], [1.804, 4.682, 22.614], [6.922, 5.707, 16.904], [5.305, 4.682, 22.614], [1.805, 9.931, 22.614], [10.557, 2.273, 20.605], [3.538, 6.538, 16.908], [1.801, 1.394, 18.911], [8.805, 9.93, 22.614], [8.815, 5.087, 17.276], [4.506, 2.752, 14.17], [7.148, 7.575, 18.405], [5.306, 9.93, 22.614], [4.913, 5.078, 17.201], [7.056, 10.248, 20.794], [7.054, 2.275, 20.605], [10.556, 10.247, 20.794], [7.788, 8.135, 16.518], [1.721, 10.498, 14.794], [10.414, 2.265, 18.463], [3.554, 8.78, 22.185], [5.302, 7.49, 22.552], [3.142, 4.064, 17.741], [10.556, 3.531, 22.187], [1.936, 9.093, 18.67], [5.306, 6.116, 21.084], [8.807, 4.681, 22.615], [8.808, 7.489, 22.555], [5.307, 2.241, 22.561], [10.686, 7.868, 18.513], [3.555, 5.0, 20.796], [6.961, 0.957, 16.748], [9.076, 4.71, 15.238], [10.556, 4.995, 20.792], [7.056, 3.53, 22.188], [10.556, 8.78, 22.186], [3.548, 1.141, 17.006], [1.805, 7.489, 22.558], [5.307, 0.868, 21.089], [3.55, 7.526, 20.601], [10.894, 3.856, 17.204], [1.806, 2.24, 22.56], [2.056, 2.618, 14.568], [7.028, 2.03, 18.479], [10.925, 3.822, 15.21], [3.557, 2.278, 20.606], [8.562, 3.353, 18.145], [5.188, 10.388, 16.7], [3.555, 3.532, 22.189], [1.828, 6.502, 18.956], [5.494, 8.849, 18.094], [3.689, 2.37, 18.533], [7.057, 4.998, 20.796], [7.056, 7.524, 20.602], [1.796, 10.355, 17.058], [8.622, 6.153, 18.988], [5.265, 6.395, 18.918], [8.837, 8.708, 18.736], [8.807, 0.866, 21.087], [1.805, 6.117, 21.085], [5.299, 0.968, 18.938], [8.824, 1.031, 18.969], [8.806, 2.239, 22.556], [1.807, 0.868, 21.088], [10.858, 8.89, 16.683], [8.808, 6.115, 21.085], [10.559, 7.523, 20.603], [7.055, 8.781, 22.184], [3.557, 10.252, 20.797], [3.436, 9.173, 16.479], [3.156, 6.762, 12.033], [10.39, 6.388, 17.157], [9.156, 8.831, 12.554], [5.797, 9.035, 15.11], [8.918, 10.131, 16.944], [7.867, 1.355, 14.053], [10.299, 7.16, 15.164], [3.596, 9.669, 14.487], [6.966, 5.088, 14.269], [1.815, 5.469, 17.234], [6.364, 2.942, 13.642], [5.568, 3.4, 18.184], [1.329, 5.502, 14.995], [4.673, 0.859, 14.749], [5.4, 6.302, 11.848]]}, "run_times": ["melt and quench of 2 cells with the learned potential PET-MAD, 64 runs (160 atoms): 1,933 to 5,438 s each on 4 vCPUs (AMD EPYC, Intel Xeon).", "r²SCAN relaxation, 127 runs (160 atoms): 93 to 488 s each on 16 vCPUs (AMD EPYC, Intel Xeon).", "HSE06 single point, 4 runs (160 atoms): 426 to 916 s each on 16 vCPUs (AMD EPYC, Intel Xeon)."]}